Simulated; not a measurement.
{"formula": "NaAsTeO6", "space_group": "P-31c", "property": "orbital make-up of the electronic states", "method": {"name": "r²SCAN, with Löwdin's projections of the states", "program": "our DFT code", "known_error": "In our tests on 61 crystals, our DFT code and VASP agreed within 0.05 eV on a centre and 1 point on a share nine times in ten, but another choice of orbitals often changes a share by 10 to 60% of itself, and typically moves a centre by 0.1 eV, or by 0.3 for an early metal's d and 0.7 for a metal's p."}, "notes": ["Our DFT code projects the states on free atoms' orbitals, made orthogonal by Löwdin's method, and our own script averages over energy, so counts and shares are approximate.", "A shell's centre is the mean energy of the middle 80% of its filled states, over all its element's atoms, and its marks are the means around their 10% and 90% points. Its count includes its share of the bonds, so a formally empty shell has one too.", "What a shell has below the lowest energy that is counted, as in the 2s bands of N, O and F, is left out, so its count can be short.", "Energies are from the valence-band top, and states are counted down to −12 eV, or −17 for As 4s and Te 5s. A shell may have gaps between its marks, so its centre is a mean and needn't be a level. Weight in a distant band can pull a mark far out, and the centre too.", "The shares of the highest filled and the lowest empty state are means over any states that are degenerate with them. Those within 0.3 eV can differ, since a flatter band nearby can outweigh that state.", "The rest of the states lies in shells that aren't named, such as most elements' outer s, or in no orbital, as between the atoms. Most metals' empty p shells aren't projected on, so their neighbours' counts and shares take in part of that weight.", "These states are calculated without spin–orbit coupling, which would split Te 5p.", "The remaining notes are on the crystal's structure and ground state.", "The gap in r²SCAN is typically 20 to 30% too narrow, by our tests."], "values": {"filled_shells": {"As 4s": {"electrons_per_atom": 0.7, "centre_eV": -9.09, "lower_mark_eV": -11.0, "upper_mark_eV": -7.1}, "As 4p": {"electrons_per_atom": 1.2, "centre_eV": -4.89, "lower_mark_eV": -6.4, "upper_mark_eV": -3.2}, "Te 5s": {"electrons_per_atom": 0.8, "centre_eV": -9.28, "lower_mark_eV": -11.0, "upper_mark_eV": -7.2}, "Te 5p": {"electrons_per_atom": 1.3, "centre_eV": -4.88, "lower_mark_eV": -6.4, "upper_mark_eV": -2.8}, "O 2p": {"electrons_per_atom": 4.9, "centre_eV": -2.03, "lower_mark_eV": -5.9, "upper_mark_eV": -0.2}}, "shares_within_0.3_eV_of_the_valence_band_top_percent": {"O 2p": 98, "the rest": 2}, "shares_within_0.3_eV_of_the_conduction_band_bottom_percent": {"O 2p": 36, "Te 5s": 20, "As 4s": 11, "the rest": 33}, "shares_of_the_highest_filled_state_percent": {"O 2p": 98, "the rest": 2}, "shares_of_the_lowest_empty_state_percent": {"O 2p": 32, "Te 5s": 19, "As 4s": 11, "the rest": 38}}, "structure": {"cell": {"a": 4.995, "c": 10.331}, "sites": [["Na", "2b", 0, 0, 0], ["As", "2c", "1/3", "2/3", 0.25], ["Te", "2d", "2/3", "1/3", 0.25], ["O", "12i", 0.0134, 0.3827, 0.148]], "relaxed_in": "r²SCAN", "starting_structure": "a calculated one from the Alexandria database"}, "ground_state": {"method": "r²SCAN", "program": "our DFT code", "energy_above_hull_meV_per_atom": 0, "magnetic_order": "none"}, "run_times": {"this_property": ["Our DFT code, r²SCAN single point with density of states (18 atoms, 108 k-points, 1,014-point k-mesh for the density of states): 36 s on 16 vCPUs (Intel Xeon)."]}}